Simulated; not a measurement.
{"formula": "Eu2GeI6", "space_group": "P-31m", "property": "relaxed structure and formation energy", "method": {"name": "r²SCAN+rVV10", "program": "our DFT code", "known_error": "On layered crystals in our tests, it missed measured formation enthalpies by 0.08 eV per atom and volumes by 1.9% on average. Its competing phases and elements may have used any of our builds. Put on one zero, their energies agreed within 0.13 meV per atom in nine of ten, but about one magnetic run in fifty ended in another state."}, "notes": ["A learned potential took the relaxation's first steps, and DFT finished it. No distortion of lower symmetry was looked for, except any that an order of spins or orbitals brings, so the crystal may be unstable against one.", "The values with spin–orbit coupling rest on a further run, with no atom moved and the spins started along c. All the others leave it out. In our tests on six compounds, our DFT code and VASP differed by 0.01 eV per atom on average in the coupling's effect on the formation energy.", "The hull is built from a list of measured and predicted phases of these elements, in the same method. Most of those were relaxed by a learned potential and then loosely by DFT, which in a few left the potential's cell as it was.", "Our list of phases has no other structure of this formula, so none was compared.", "r²SCAN can make the volume of a compound of divalent Eu 5% too small.", "With spin–orbit coupling a gap in r²SCAN+rVV10 is usually too narrow, so it needn't be nearer the real one than the gap without.", "r²SCAN+rVV10 can choose the wrong magnetic order, or give one to a crystal that really has none."], "caution": "Some of these results are doubtful; see the notes after them.", "values": {"formation_energy_eV_per_atom": -1.322, "energy_above_hull_meV_per_atom": 18, "cohesive_energy_eV_per_atom": 3.27, "band_gap_eV": 1.1, "gap_is_direct": false, "least_direct_gap_eV": 1.14, "density_g_per_cm3": 5.11, "volume_Å3_per_atom": 41.06, "magnetic_order": "ferromagnetic", "kind_of_order_is_decided_in_this_method": false, "net_moment_μB_per_formula_unit": 14.0, "formation_energy_with_spin_orbit_eV_per_atom": -1.303, "band_gap_with_spin_orbit_eV": 0.84, "dimensions_of_bonding": 2, "is_polar": false, "nearest_neighbours_Å": {"Ge–I": 3.03, "Eu–I": 3.22}, "neighbours": {"Eu": "6 I at 3.22 Å [EuI₆ octahedron, angles 84 to 92°]", "Ge": "6 I at 3.03 Å [GeI₆ octahedron]", "I": "1 Ge at 3.03 Å and 2 Eu at 3.22 Å"}, "lowest_mixture_of_other_formulas": [{"formula": "EuI2", "space_group": "Pnma", "share_of_atoms": 0.667, "formation_energy_eV_per_atom": -1.856, "structure_is_from": "the Materials Project"}, {"formula": "GeI2", "space_group": "R-3m", "share_of_atoms": 0.333, "formation_energy_eV_per_atom": -0.307, "structure_is_from": "the Materials Project"}], "energy_above_that_mixture_meV_per_atom": 18}, "structure": {"cell": {"a": 7.82, "c": 6.978}, "sites": [["Eu", "2c", "1/3", "2/3", 0], ["Ge", "1a", 0, 0, 0], ["I", "6k", 0.314, 0, 0.2554]], "relaxed_in": "r²SCAN+rVV10", "before_relaxation": {"source": "a guess, made by putting other elements into another crystal's structure, and relaxing or resizing it with learned potentials", "space_group": "P-31m", "cell": {"a": 7.978, "c": 7.677}, "sites": [["Eu", "2c", "1/3", "2/3", 0], ["Ge", "1a", 0, 0, 0], ["I", "6k", 0.3123, 0, 0.2271]]}}, "notes_on_the_results": {"notes": ["Another state ties with parallel spins, which are shown by convention.", "Through its 6 I, Eu shares edges with 3 Eu and 3 Ge. Through its 6 I, Ge shares edges with 6 Eu.", "The strongest bonds, judged by their lengths, form layers, and the shortest contact between those is I–I at 4.21 Å.", "The formation energy is relative to distorted bcc Eu (antiferromagnetic in r²SCAN+rVV10), diamond Ge and solid I₂.", "The magnetic order is undecided, since the lowest states are too close to rank with confidence.", "The band gap is indirect, from Γ to L. Both edges of the gap belong to the majority spin. The least direct gap within one spin lies at L. r²SCAN puts europium's filled 4f states too high, so the real gap may be much wider than r²SCAN's."]}, "run_times": {"relaxation_and_ground_state": ["The learned potential PET-OMat, first guess at the structure, which DFT may not use (9 atoms): 8 s on 4 vCPUs (Intel Xeon).", "Our DFT code, r²SCAN+rVV10 single point, 9 runs (spin-polarised): from 20 s (9 atoms, 4×4×4 k-mesh, light settings) to 43 s (9 atoms, 81 k-points, light settings) on 4 vCPUs (Intel Xeon), summing to 4.7 min.", "Our DFT code, r²SCAN+rVV10 single point, 6 runs (18 atoms, spin-polarised, light settings): from 13 s (48 k-points) to 21 s (32 k-points) on 16 vCPUs (Intel Xeon), summing to 95 s.", "Our DFT code, r²SCAN+rVV10 relaxation, 4 runs (spin-polarised): from 14 s (9 atoms, 36 k-points, 2 steps) to 24 s (9 atoms, 3×3×3 k-mesh, 7 steps) on 16 vCPUs (Intel Xeon), summing to 71 s.", "Our DFT code, r²SCAN+rVV10 single point with band energies, 3 runs (9 atoms, 150 k-points, spin-polarised): from 14 s (bands at 21 k-points) to 18 s (bands at 11 k-points) on 16 vCPUs (Intel Xeon), summing to 50 s.", "Our DFT code, r²SCAN+rVV10 single point with band energies (9 atoms, 3×3×3 k-mesh, bands at 15 k-points, spin-polarised): 39 s on 4 vCPUs (Intel Xeon).", "Our DFT code, r²SCAN+rVV10+SOC single point with band energies, 2 runs (9 atoms, 3×3×3 k-mesh): 15 s (with a search for the band edges over many further k-points) and 21 s (bands at 15 k-points) on 16 vCPUs.", "Together these used 89 vCPU-minutes."]}}